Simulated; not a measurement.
{"formula": "ScMn2B4", "space_group": "Immm", "property": "magnetic moments under pressure", "method": {"name": "r²SCAN, from cells of slightly less and more volume with the shape and atoms relaxed, at 0 K", "program": "dft", "known_error": "In our tests of r²SCAN on three strongly magnetic metals, the net moment's fall with pressure was within 12% of the measured one in two of them, but three times too small in YFe₂, and in 29 crystals whose d ln m/d ln V was 1 or more, another meta-GGA found no magnetic order in half, and typically differed by a factor of two in the rest."}, "notes": ["The remaining notes are on the crystal's structure and ground state.", "r²SCAN can give a metal moments that are too large, or that the real one lacks, and can choose the wrong order."], "structure": {"cell": {"a": 3.037, "b": 3.257, "c": 12.985}, "sites": [["Sc", "2a", 0, 0, 0], ["Mn", "4j", 0.5, 0, 0.1882], ["B", "4i", 0, 0, 0.4272], ["B", "4j", 0.5, 0, 0.3555]], "relaxed_in": "r²SCAN", "starting_structure": "a calculated one from the Alexandria database"}, "values": {"log_moment_slope_with_log_volume": 1.27, "hydrostatic_bulk_modulus_GPa": 195}, "ground_state": {"method": "r²SCAN", "program": "dft", "energy_above_hull_meV_per_atom": 64, "magnetic_order": "antiferromagnetic"}, "notes_on_the_results": {"notes": ["With 2% less and more volume (steps of 0.02 in ln V), and the shape and atoms relaxed, in the same magnetic order, the pressure changes by +4.07 and −3.71 GPa, which is a bulk modulus of 195 GPa. Each 1% of volume changes a by 0.30%, b by 0.42% and c by 0.28%.", "The integral of the spin density's size, which is 0.88 μB per atom, changes by −2.54% when squeezed and by +2.53% when stretched, so d ln m/d ln V is 1.27."]}, "run_times": {"this_property": ["r²SCAN relaxation in a fixed cell, 6 runs (14 atoms, 702 k-points, spin-polarised): from 33 s to 55 s (both of those: 4 steps) on 16 vCPUs, summing to 4.3 min."]}}